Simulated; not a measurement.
{"formula": "Mn3Sn", "space_group": "P6_3/mmc", "property": "relaxed structure and ground state", "method": {"name": "LAK", "program": "VASP 6.6.1", "in_general": "The crystal is relaxed with density functional theory in VASP, a plane-wave PAW code, using LAK, a meta-GGA functional, with spin. DFT starts from a learned potential's guess (PET-MAD or PET-OMat) where that lies near the starting structure, and from the starting structure too where the guess goes far. A few collinear magnetic orders are tried wherever a moment survives, and the relaxation keeps the starting symmetry unless such an order lowers it. All this is at 0 K, for perfectly ordered crystals, without zero-point energy, spin–orbit coupling, a Hubbard U or long-range dispersion forces. VASP gives the energies, forces and stresses, and our own optimiser moves the atoms and the cell, with the stress corrected for the finite cutoff.", "caveats": ["Real crystals have a little extra Mn on the Sn sites. This is the ideal Mn₃Sn."]}, "values": {"volume_Å3_per_atom": 17.97, "density_g_per_cm3": 6.55, "formation_energy_eV_per_atom": 0.002, "band_gap_eV": 0.0, "magnetic_order": "antiferromagnetic", "net_spin_moment_μB_per_formula_unit": 0.0, "largest_atomic_spin_moment_μB": 4.03}, "structure": {"cell": {"a": 5.944, "c": 4.699}, "sites": [["Mn", "6h", 0.838, 0.676, 0.25], ["Sn", "2c", "1/3", "2/3", 0.25]], "relaxed_in": "LAK", "starting_structure": "a measured one from the Crystallography Open Database", "before_relaxation": {"space_group": "P6_3/mmc", "cell": {"a": 5.67, "c": 4.53}, "sites": [["Mn", "6h", 0.833, 0.666, 0.25], ["Sn", "2c", "1/3", "2/3", 0.25]]}}, "measured": ["Measured at an unlisted temperature: a = 5.670 Å and c = 4.530 Å (Transactions of the Metallurgical Society of AIME 242, 1661, 1968; COD 1522909). The relaxed volume is 14.0% larger. In the measured cell, the relaxed fractional coordinates put every atom within 0.05 Å of its measured place."], "notes_on_the_results": {"notes": ["Relaxed Mn₃Sn: space group P6_3/mmc, 8 atoms in the primitive cell, 17.97 Å³ per atom, 6.55 g/cm³", "Neighbours: Mn has 8 Mn (4 at 2.88, 2 at 2.89 and 2 at 3.05 Å) and 4 Sn (2 at 2.94 and 2 at 2.97 Å) [anticuboctahedron]. Sn has 12 Mn (6 at 2.94 and 6 at 2.97 Å) [anticuboctahedron].", "DFT ends in this structure both from the starting structure and from a learned potential's guess.", "Formation energy: 0.002 eV per atom, from antiferromagnetic δ-Mn (space group Im-3m, not its usual form) and grey Sn (space group Fd-3m).", "Magnetism: antiferromagnetic, with no net moment. Spins are parallel out to 2.88 Å, and opposed in 2/3 of the Mn–Mn pairs at 3.05 Å and in none at 4.08 Å. The moments within atomic spheres, whose radii are about 0.4 of each atom's shortest bond and so grow with it, are Mn ±4.01 μB.", "This is the lowest state found from 13 collinear starts. On the structure relaxed from parallel spins, rougher runs with fewer k-points give the states these energies in meV per Mn, by the share of Mn–Mn pairs that are opposed: this order (none at 2.88 Å, 2/3 at 3.06 Å and none at 4.09 Å), −14.0; parallel, 0; 2/3 at 2.88 Å, none at 3.06 Å and none at 4.09 Å, +9.5; 2/3 at 2.88 Å, 2/3 at 3.06 Å and none at 4.09 Å, +10.1; all at 2.88 Å, 2/3 at 3.06 Å and all at 4.09 Å, +71. With each relaxed and with the full k-points, this state lies 16.7 meV per Mn below parallel spins. The list leaves out further states, from +27 up.", "This order strains the crystal by up to 0.2% and shifts atoms by up to 0.02 Å, which is averaged out in the structure above.", "Band gap (LAK): none, so it is a metal. The density of states at the Fermi level, averaged over about 0.1 eV, is 0.40 per eV per atom."]}, "run_times": {"this_calculation": ["VASP, LAK single point, 11 runs (8 atoms, spin-polarised, light settings): from 2.3 min (4×4×4 k-mesh) to 15 min (189 k-points) on 4 vCPUs, summing to 93 min.", "VASP, LAK single point, 10 runs (spin-polarised): from 6.0 min (8 atoms, 189 k-points, light settings) to 45 min (16 atoms, 216 k-points) on 16 vCPUs (AMD EPYC), summing to 2.9 h.", "The learned potential PET-OMat, finite-difference Hessian to precondition DFT's relaxation, 7 runs: from 9 s to 12 s (both of those: 8 atoms) on 4 vCPUs, summing to 67 s.", "VASP, LAK relaxation, 7 runs (spin-polarised): from 12 min (8 atoms, 80 k-points, 5 steps) to 79 min (16 atoms, 105 k-points, 7 steps) on 16 vCPUs, summing to 3.5 h.", "VASP, LAK single point with band energies (16 atoms, 216 k-points, bands at 110 k-points, spin-polarised): 37 min on 32 vCPUs (AMD EPYC).", "Together these used 129 vCPU-hours."]}}